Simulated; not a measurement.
{"property": "binding of a point defect to a dislocation", "host": "GaAs", "host_structure": "zinc-blende", "dislocation": "90° Shockley partial", "burgers_vector": "1/6⟨112⟩, 2.31 Å long", "line": "⟨110⟩", "glide_plane": "{111}", "core": "Ga core", "form": "glide set, with the double-period reconstruction", "defect": "interstitial Zn", "series": ["Interstitials at the 90° Shockley partial (Ga core; double period) in GaAs, by defect", "Interstitial Zn at the dislocations of GaAs, by dislocation"], "definition": "The defect's energy in the perfect crystal less that at its best place found at the core, each over the same cell without it, so that a positive value means attraction. The defect is defined by the atoms added and removed, and may take any shape. The main value has the Fermi level at the middle of each method's own gap, and on each side the charge that HSE06 makes stable there, among those found. The cores' own bands keep their filling.", "cell": "A periodic cell of 576 atoms, 16.0 Å long along the line, has two straight dislocations of opposite sign, joined by a ribbon of intrinsic stacking fault. Each lies 20 Å from the nearest other, and the cell was strained to cancel its mean stress, except along the line. The two cores are chemically unlike, and can carry opposite charges, which shifts each one's electrostatic potential. One dislocation takes the defect.", "method": "Plane-wave PAW DFT in our DFT code, at 0 K, with no vibrations or spin–orbit coupling. Every run has a cutoff of 330 eV (the middle of its fade, and below the program's default for many elements), with our DFT code's larger frozen core for As, and Gaussian smearing of 0.01 eV. r²SCAN relaxed the structures, at its own lattice. The values in HSE06 and a dielectric-dependent r²SCAN hybrid (8.6% exact exchange, which is 1/ε∞ in r²SCAN) are single points on those. Each supercell's energy follows our DFT code's search for lower electronic states, magnetic ones included. The reference is a perfect supercell of 576 atoms with the same length along the line. Forces are under 0.02 eV/Å, at the k-point (¼, ¼, ¼). Charged cells have Kumagai and Oba's correction, with r²SCAN's static permittivity (a mean of 13.7), and the two cells are aligned by the potential at the atoms farthest from the cores. A charge counts only where our own test finds its carriers bound to the defect, and not spread through the cell or along a core. A carrier that only a hybrid's own relaxation would trap is missed.", "search": "At the core the learned potential PET-MAD made 96 relaxations, from unlike hollows and other places and from random leaps. At each charge of the main search another learned potential relaxed 76 starts. In 96 more in all, the interstitial had changed places with a near atom. DFT relaxed 19 structures: the lowest of those, and at other charges its own lowest and some with a bond opened. The perfect crystal was searched likewise, with 12 in DFT.", "known_errors": "This kind of calculation missed its small check against measurements. In Si, r²SCAN binds neutral O 44% and neutral B 90% more strongly than measured, and neutral Au 53% more weakly, though measurements average over sites. A weaker check of sites, mostly against images of nitride alloys, passed with 9 of 10: in eight cases in GaN, AlN and diamond (four from one experiment) r²SCAN puts the solute on the observed side of the core, as its size alone would, and in GaN it picks the dislocation that gathers more Al, but not the one that gathers more Mg. Binding energies in other hosts, and the charge levels, are unchecked. In 15 repeats, a cell with 1.8 times the atoms changed r²SCAN's binding by 0.025 eV (3%) on average, and by up to 0.08 eV (20%) for a charged dopant in GaAs. In 5, a longer line changed it by 0.016 eV (1%) on average. In 29 random cases, two searches from different seeds, one twice as wide and neither with exchanges of atoms, gave main values within 0.05 eV in 25. For a vacancy and an interstitial in SiC they differed by 0.6 and 0.7 eV (19 and 66%). In 6 cases the energy at some charge differed by over 0.1 eV, so the other charges and the levels are less sure. On 67 bindings in 14 semiconductors, r²SCAN in VASP differed by 0.024 eV (2%) on average, and at most by 0.18 eV (43%), for Cu in InP. That leaves out five in which VASP ended in another spin state, and those in which it gave no value. In 58 tests of r²SCAN, PBEsol and RPBE on small cells, these settings gave forces within 0.5% of those at 600 eV with the default cores.", "doubts": ["A charged defect's binding here includes the electrostatic potential of a charged line, which depends on the distance to the other core, and in a real crystal on its screening."], "charge": {"at_the_core": 2, "in_the_perfect_crystal": 2}, "binding_energy_eV": {"r²SCAN": 1.48, "HSE06": 1.46, "dielectric-dependent r²SCAN hybrid": 1.5}, "agreement": "All find attraction. They span 0.04 eV, or 3% of their mean size.", "by_charge": {"+2": {"r²SCAN at the core": "3 Ga + 2 As at 2.40–2.65 Å, 0.0 μB", "r²SCAN in the perfect crystal": "4 As + 6 Ga at 2.51–2.94 Å, 0.0 μB", "binding_eV": {"r²SCAN": 1.48, "HSE06": 1.46}}, "+1": {"r²SCAN at the core": "4 As + 1 Ga at 2.42–2.81 Å, 1.0 μB, and metastable, as freeing carriers to a band gains 0.17 eV", "r²SCAN in the perfect crystal": "4 As + 6 Ga at 2.53–2.92 Å, 1.0 μB"}, "0": {"r²SCAN at the core": "4 As + 1 Ga at 2.41–2.80 Å, 0.0 μB", "r²SCAN in the perfect crystal": "4 As + 1 Ga at 2.34–2.58 Å, 0.0 μB", "binding_eV": {"r²SCAN": 1.3, "HSE06": 1.38}}, "−2": {"r²SCAN at the core": "changes the other dislocation's bonds, probably by passing carriers to it", "r²SCAN in the perfect crystal": "leaves electrons in a band"}}, "charge_levels": {"about": "Transitions between the charges that count, in eV above the perfect crystal's valence edge, so with no shallow, hydrogen-like ones. HSE06 has only the charges that r²SCAN makes stable in or near its gap, at the core or in the crystal. The core's are given only within the window in which the clean core stays neutral, as judged by the clean array's bands and by opening a bond to trap two carriers. Here it's narrowed by a deeper trap, which separate runs found by relaxing a guest's charged form without the guest.", "r²SCAN": {"crystal's_gap": 0.96, "in_the_perfect_crystal": {"+2/0": 0.55}, "window": [0.25, 0.82], "at_the_core": {"+2/0": 0.64}, "binding_eV_with_the_Fermi_level_at_the_window's_ends": [1.48, 1.3]}, "HSE06": {"crystal's_gap": 1.36, "in_the_perfect_crystal": {"+2/0": 0.78}, "window": [0.48, 1.19], "at_the_core": {"+2/0": 0.82}, "binding_eV_with_the_Fermi_level_at_the_window's_ends": [1.46, 1.38]}}, "by_place": {"about": "r²SCAN's binding at each unlike place that it relaxed, with the charge +2 there and in the perfect crystal.", "columns": ["x from the core's middle (Å)", "y", "the clean site's volume (% over the crystal's)", "nearest atoms", "binding (eV)"], "rows": [[0.9, 0.9, 0.2, "3 Ga + 2 As at 2.40–2.65 Å", 1.48], [-1.0, 0.9, -0.1, "3 Ga + 2 As at 2.42–2.63 Å", 1.48], [0.0, 0.6, 0.4, "3 As + 1 Ga at 2.37–2.79 Å", 1.47], [0.2, -2.9, 4.3, "4 As + 1 Ga at 2.42–2.80 Å", 0.62], [0.1, -2.8, 4.3, "4 As + 1 Ga at 2.41–2.83 Å", 0.44]]}, "structures_in_r²SCAN": {"about": "Of the main states. Atoms are given in Å from the guest, with z along the line, and at the core y normal to {111}. The crystal's nearest neighbours are 2.45 Å apart. An interstitial's clean site is the six nearest atoms of the clean cell. A Löwdin charge depends on its basis, and suits only a comparison of the two places.", "clean_core": {"period_ang": 8.02, "in_8.02_ang_of_line": {"rings_of_3_4_5_or_7_atoms": {"5": 4, "7": 8}, "atoms_without_their_four_usual_neighbours": {"Ga bonded to 3 As and 1 Ga": 4}}, "shortest_and_longest_bonds_ang": {"Ga–As": [2.4, 2.6], "Ga–Ga": [2.47, 2.47]}, "least_and_greatest_bond_angle_deg": [92, 136]}, "at_the_core": {"ang_from_the_core's_middle": 1.3, "side": "the extra half-plane's (compressed)", "clean_site's_Voronoi_volume_percent_over_the_crystal's": 0.2, "electron's_potential_energy_at_the_clean_site_over_the_far_atoms'_eV": 0.58, "nearest_atoms": "3 Ga + 2 As at 2.40–2.65 Å", "host_atoms_that_moved_over_0.3_bonds": 0, "Lowdin_charge_e": 1.28, "moment_added_to_the_cell_muB": 0.0, "charge_correction_eV": 0.21, "atoms": ["Zn 0.00 0.00 0.00", "Ga 2.14 -0.23 1.07", "As -1.89 -1.42 0.62", "As -0.93 2.03 -1.15", "Ga -0.61 -0.32 2.50", "Ga -1.77 -0.35 -1.94", "Ga 1.38 2.89 -1.13", "As 2.50 2.16 0.91", "As 3.12 -1.26 -0.98", "As -0.96 2.07 2.86", "Ga -2.07 2.89 0.86", "As -0.14 -1.29 -3.47", "Ga 2.17 -0.49 -3.08", "Ga -1.10 -3.80 0.85", "Ga -4.16 -0.45 0.98", "Ga 1.32 2.91 2.90", "As 2.38 1.98 -3.14"]}, "in_the_perfect_crystal": {"nearest_atoms": "4 As + 6 Ga at 2.51–2.94 Å", "host_atoms_that_moved_over_0.3_bonds": 0, "Lowdin_charge_e": 1.4, "moment_added_to_the_cell_muB": 0.0, "charge_correction_eV": 0.21, "atoms": ["Zn 0.00 0.00 0.00", "As 0.00 -2.51 0.00", "As 2.36 0.84 0.00", "As -1.19 0.84 -2.05", "As -1.19 0.84 2.05", "Ga 2.40 -1.69 0.00", "Ga -1.20 -1.69 -2.08", "Ga -1.20 -1.69 2.08", "Ga 1.20 1.70 2.07", "Ga 1.20 1.70 -2.08", "Ga -2.40 1.70 0.00"]}}, "run_times": ["r²SCAN relaxation of the host alone in the dipole's cell, with a search for lower electronic states, in our DFT code (576 atoms): 49 s on one H100.", "a search of a defect's sites and shapes, with the learned potential PET-MAD, 2 runs (576 atoms): 199 to 538 s each on 16 vCPUs (AMD EPYC, Intel Xeon).", "r²SCAN relaxation of the defect in the dipole's cell, with a search for lower electronic states, in our DFT code, 19 runs (577 atoms): 44 to 154 s each on one H200.", "relaxations with a learned potential, and not DFT, 12 runs (577 atoms): 7 to 20 s each on one shared H100.", "r²SCAN relaxation of the host after the guest has left, in the dipole's cell, with a search for lower electronic states, in our DFT code, 2 runs (576 atoms): 75 to 78 s each on one H200.", "HSE06 single point of the defect in the dipole's cell, with a search for lower electronic states, in our DFT code, 2 runs (577 atoms): 92 to 96 s each on one H200.", "HSE06 single point of the host alone in the dipole's cell, with a search for lower electronic states, in our DFT code (576 atoms): 87 s on one H200.", "r²SCAN relaxation of carriers that the clean core traps, in the dipole's cell, with a search for lower electronic states, in our DFT code, 2 runs (576 atoms): 49 to 93 s each on one H200.", "HSE06 single point of carriers that the clean core traps, in the dipole's cell, with a search for lower electronic states, in our DFT code (576 atoms): 87 s on one H200.", "dielectric-dependent r²SCAN hybrid single point of the defect in the dipole's cell, with a search for lower electronic states, in our DFT code (577 atoms): 119 s on one H200.", "dielectric-dependent r²SCAN hybrid single point of the host alone in the dipole's cell, with a search for lower electronic states, in our DFT code (576 atoms): 120 s on one H200.", "r²SCAN relaxation of the host alone in the perfect supercell, with a search for lower electronic states, in our DFT code (576 atoms): 41 s on one H100.", "r²SCAN relaxation of the defect in the perfect supercell, with a search for lower electronic states, in our DFT code, 11 runs (577 atoms): 41 to 196 s each on one H200.", "r²SCAN relaxation of the defect in the perfect supercell, with a search for lower electronic states, in our DFT code (577 atoms): 59 s on one H100.", "HSE06 single point of the defect in the perfect supercell, with a search for lower electronic states, in our DFT code, 2 runs (577 atoms): 89 s each on one H200.", "HSE06 single point of the host alone in the perfect supercell, with a search for lower electronic states, in our DFT code (576 atoms): 87 s on one H200.", "dielectric-dependent r²SCAN hybrid single point of the defect in the perfect supercell, with a search for lower electronic states, in our DFT code (577 atoms): 115 s on one H200.", "dielectric-dependent r²SCAN hybrid single point of the host alone in the perfect supercell, with a search for lower electronic states, in our DFT code (576 atoms): 114 s on one H200."]}